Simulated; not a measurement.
{"formula": "Ag2PdF4", "space_group": "I4/mmm", "property": "elastic stiffness", "method": {"name": "r²SCAN, from the stresses under strains of about 1% with the atoms relaxed, at 0 K", "program": "dft", "known_error": "In our tests of r²SCAN on semiconductors and insulators without moments, the bulk modulus was typically 6% from the measured one (167 crystals), and the shear modulus 4%, mostly too high (57)."}, "notes": ["The constants are the independent ones, in Voigt's notation, with x along a and y in the plane of a and b.", "The first three moduli are a polycrystal's, as Hill's means of Reuss's and Voigt's bounds, and they give the sound speeds and the Debye temperature. The hydrostatic bulk modulus is a single crystal's, in the limit of zero pressure. The minimum conductivity is Cahill's estimate of what vibrations alone would carry in the same solid fully disordered, at high temperature, and isn't the crystal's.", "An elastically stable crystal can still have unstable vibrations.", "The remaining notes are on the crystal's structure and ground state.", "r²SCAN puts Cu's and Ag's filled d levels too high, so such a compound's gap is typically 1 to 2 eV too narrow, and can close."], "caution": "Some of these results are doubtful; see the notes after them.", "structure": {"cell": {"a": 5.867, "c": 6.097}, "sites": [["Ag", "4d", 0, 0.5, 0.25], ["Pd", "2a", 0, 0, 0], ["F", "8h", 0.2377, 0.2377, 0]], "relaxed_in": "r²SCAN", "starting_structure": "a calculated one, made by putting other elements into a structure from the Materials Project or the Crystallography Open Database and relaxing it with the learned potential PET-OMat"}, "values": {"bulk_modulus_GPa": 48.3, "shear_modulus_GPa": 7.0, "young_modulus_GPa": 19.9, "poisson_ratio": 0.43, "elastically_stable": true, "elastic_constants_GPa": {"C11": 62.9, "C12": 42.1, "C13": 40.3, "C33": 63.6, "C44": 3.0, "C66": 14.2}, "density_g_per_cm3": 6.3, "hydrostatic_bulk_modulus_GPa": 48.3, "bulk_modulus_bounds_GPa": [48.3, 48.3], "shear_modulus_bounds_GPa": [5.4, 8.5], "universal_anisotropy_index": 2.8, "bulk_over_shear_modulus": 6.93, "young_moduli_along_x_y_z_GPa": [30.0, 30.0, 32.7], "linear_compressibilities_along_x_y_z_per_TPa": [6.79, 6.79, 7.11], "longitudinal_sound_speed_km_per_s": 3.02, "transverse_sound_speed_km_per_s": 1.05, "mean_sound_speed_km_per_s": 1.2, "debye_temperature_K": 144, "minimum_lattice_thermal_conductivity_W_per_m_K": 0.47}, "ground_state": {"method": "r²SCAN", "program": "dft", "energy_above_hull_meV_per_atom": 39, "magnetic_order": "none"}, "notes_on_the_results": {"notes": ["The crystal is so anisotropic that its polycrystal's shear modulus, and what follows from that, is only a rough guide.", "The remaining notes are on the crystal's structure and ground state.", "The crystal's relaxation moved far from the starting structure.", "The crystal's relaxation began in space group Cmce with 14 atoms in the primitive cell, and ended within 0.03 Å of the higher symmetry of space group I4/mmm.", "The crystal lies 39 meV per atom above another structure of this formula, one built by analogy with a form of Ag₂NiF₄, in space group P2_1/c."]}, "run_times": {"this_property": ["r²SCAN relaxation in a fixed cell for the elastic constants, 5 runs (7 atoms, 192 k-points): from 6 s (1 step) to 23 s (5 steps) on 4 vCPUs (AMD EPYC), summing to 78 s."]}}